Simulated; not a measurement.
{"title": "the first reaction of H₂O₂ near the Si–Si back bond of (*GeH)(*Si)₂SiH, on Si₀.₅Ge₀.₅(100)-(2×1), with one H on each dimer atom, at site 6", "sort": "an etchant's first reaction at a bond", "process": "chemical etching, by neutral molecules or atoms in a vacuum, with no ions, light or solvent", "equation": "the surface + H₂O₂(g) → H₂O (near the surface, with no covalent bond to it) + O (on a further Ge44 and its neighbour Si47), with the surface's Ge38–Si47 parted", "notation": "A star marks an atom that is bound to the rest of the solid, a dot a dangling bond, and (g) one molecule or atom in the gas.", "surface": "Si₀.₅Ge₀.₅(100)-(2×1), with one H on each dimer atom.", "molecules": ["H₂O₂, hydrogen peroxide"], "method": {"slab": "The slab was cut from the bulk crystal, with 7 atomic layers and an H-capped back. The lowest 2 layers and their H are held. For this record DFT relaxed all but the 32 held atoms of the slab's 80 (Ge₂₈Si₂₈H₂₄), in a periodic cell of 11.07 by 11.07 Å at 90° (1.22 nm²) that is 25 Å high. The cell's sides and the held atoms' places were set beforehand, with our DFT code, another plane-wave PAW code.", "dft": "Plane-wave PAW DFT in VASP 6.6.1, with a cutoff of 500 eV, a 2×2 mesh of k-points shifted from Γ by 0.5 and 0.5 of a step, Gaussian smearing of 0.01 eV and a dipole correction. Each gas is one molecule in a box, at the same cutoff. The PAW datasets are VASP's Ge_GW, H_GW, O_GW_new and Si, whose projectors are applied in real space on slabs. Structures were converged on r²SCAN+rVV10's own forces, to 0.03 eV/Å unless a doubt says otherwise, by our optimiser, in which a learned potential only chooses the next point. Each energy is then a single point from a fresh start, with its total moment held at a whole number. Where a closed shell on a slab had orbitals that polarise easily, or a narrow gap, a start with opposed moments was tried too, and a triplet if that won, if the gap was narrow or, in r²SCAN+rVV10, if one atom had filled and empty levels close together. A molecule with a small gap was tried at other total moments. Other methods began from r²SCAN+rVV10's moments, and on a slab kept an open shell's total. The lowest state is given, and that search can miss a lower one. The values in HSE06-D3(BJ), rev-vdW-DF2 and RPBE are such single points on r²SCAN+rVV10's structures, and not those methods' own minima or saddles. RPBE has no dispersion term, so can put a state that dispersion binds, as it does a large adsorbed molecule, far too high. Short launches in RPBE start each run, seed its spins, and print the charges of r²SCAN+rVV10's orbitals, which they then hold still. Their energies and forces, of which VASP can warn, aren't used. HSE06's exact exchange is on VASP's coarser grid (PRECFOCK = Fast), which by an estimate puts about 1% of such cases off by 0.02 to 0.05 eV, or over 10% of a small value.", "search": "Paths were searched with the potential PET-MAD (PET-MAD-S 1.6, learned from r²SCAN without spin), with D3(BJ) added. From 5 choices of reacting atoms it relaxed 112 poses with the bonds half made, tried to climb from 16 of them to saddles, and drove the bonds from 10 other starts, and found 14 paths, repeats included. The choices were of these sorts: end on; side on. 6 of the lowest paths were then tried in DFT. The record gives one that runs downhill from the gas if there is one, and otherwise the lowest, preferring those without side reactions. Each saddle has a negative curvature in DFT, and was followed down on both sides. A lower path, or another reaction altogether, may exist. Any barrier between the gas and the path's start wasn't searched for in DFT. Beside those counts, a second search from 40 new starts, with another learned potential, offered DFT no further path. Paths that begin after some other reaction were refused.", "zero_point_terms": "They are harmonic, from the vibrations of 11 atoms at and around the reacting bonds, with all the others held. DFT's are from central differences of 0.03 Å, which soften the turning of an X–H, so that a free H₂'s or HF's reads up to about 200i cm⁻¹. "}, "known_errors": ["Where 17 saddles from the same search were set against experiments, mostly for small molecules on silicon and metals, r²SCAN+rVV10's energy from the gas was off by 0.38 eV on average (70% of their mean size), and too low in 16. Against seven measured activation energies of eliminations from silanes, halodisilanes and germanes in the gas, r²SCAN+rVV10 with zero-point terms was off by 0.18 eV on average (8%), and missed our mark on the changes between like reactions (0.28 eV off, or about 100% of their mean size). On those molecules ωB97M-V (7%) and CCSD(T) (5%) met our marks. The highest step of one atom's removal didn't predict the measured activation energies of eight whole etches of Si and SiO₂, and missed our mark. Three of those, all by halogens or their atoms, had a stage for which no path to a stable product was found, and the other five were off by 0.8 eV on average (about 80%). These checks, and any counts of repeated searches, are from calculations in our DFT code, another code. The quickest 26 of 28 steps that were searched afresh in both codes had the same sort of outcome, though in one a search found only a part of the path. Their r²SCAN+rVV10 barriers and other energies differed by a mean 0.018 eV (under 2%), and by at most 0.05 eV but for two reaction energies (0.13 and 0.28 eV), whose searches probably found different products. The other 2 weren't compared.", "In a random 44 steps with a whole barrier, a harder search from another seed moved that by a mean 0.04 eV (3%), and lowered no highest saddle by over 0.05 eV, but in two it found only a barrier 0.3 or 0.5 eV (5 or 48%) higher. Of eight with a partial or stray path, it lowered one by 1.05 eV (75% of those barriers' mean). Of 11 with no barrier, it gave a saddle in one. ", "Energies are electronic ones, extrapolated to no smearing, with no zero-point, thermal or entropy terms and no spin–orbit coupling. They hold for this slab and coverage, and the slab's size wasn't varied for this case.", "Only this bond was searched, so the etchant may react more easily at another. "], "doubts": ["The alloy is one random arrangement, with each layer half Ge and every dimer Si–Ge, whereas Ge gathers at a real face.", "Some of these results are doubtful; see the notes after them."], "reacting_bonds": {"mechanism_searched": "A search for the cleavage of just this bond found no path from the whole etchant and surface. So this one asked only for one O–O bond's parting beside it, and the equation tells what followed.", "how_the_search_began": "end on", "bonds_to_break": ["O81–O82"], "pairs_that_the_search_drew_together": ["Si47–O81"]}, "outcome": "One saddle was found on the path.", "values": [{"quantity": "barrier", "definition": "The energy of the saddle less that of the path's start.", "eV": {"r²SCAN+rVV10": 0.62, "HSE06-D3(BJ)": 1.04, "rev-vdW-DF2": 0.43, "RPBE": 0.67}, "agreement": "The slab's 3 methods with dispersion span 0.61 eV, or 98% of r²SCAN+rVV10's value.", "zero_point_term_to_add_eV": {"r²SCAN+rVV10": -0.07}}, {"quantity": "saddle's energy from the gas", "definition": "The energy of the saddle less that of the reactants apart. It's negative where the saddle lies below the gas's level.", "eV": {"r²SCAN+rVV10": 0.31, "HSE06-D3(BJ)": 0.76, "rev-vdW-DF2": 0.14, "RPBE": 0.79}, "agreement": "The slab's 3 methods with dispersion agree on the sign, and span 0.62 eV, or 200% of r²SCAN+rVV10's value. RPBE, without dispersion, has the same sign as r²SCAN+rVV10.", "zero_point_term_to_add_eV": {"r²SCAN+rVV10": -0.04}}, {"quantity": "reverse barrier", "definition": "The energy of the saddle less that of the path's end.", "eV": {"r²SCAN+rVV10": 2.45, "HSE06-D3(BJ)": 2.57, "rev-vdW-DF2": 2.5, "RPBE": 2.68}, "agreement": "The slab's 3 methods with dispersion span 0.12 eV, or 5% of r²SCAN+rVV10's value.", "zero_point_term_to_add_eV": {"r²SCAN+rVV10": -0.03}}, {"quantity": "largest rise", "definition": "Each method's own largest rise from one state to a later one, between the reactants and the products, among the states that it calculated. In r²SCAN+rVV10 it's from the path's start to the saddle.", "eV": {"r²SCAN+rVV10": 0.62, "HSE06-D3(BJ)": 1.04, "rev-vdW-DF2": 0.43, "RPBE": 0.79}, "agreement": "The slab's 3 methods with dispersion span 0.61 eV, or 98% of r²SCAN+rVV10's value.", "zero_point_term_to_add_eV": {"r²SCAN+rVV10": -0.07}}, {"quantity": "adsorption energy", "definition": "The energy of the path's start less that of the reactants apart. It's negative where the gas binds, before it reacts. Only places near the reacting sites were searched.", "eV": {"r²SCAN+rVV10": -0.31, "HSE06-D3(BJ)": -0.27, "rev-vdW-DF2": -0.29, "RPBE": 0.11}, "agreement": "The slab's 3 methods with dispersion agree on the sign, and span 0.04 eV, or 13% of r²SCAN+rVV10's value. RPBE, without dispersion, has the opposite sign to r²SCAN+rVV10.", "zero_point_term_to_add_eV": {"r²SCAN+rVV10": 0.03}}, {"quantity": "reaction energy", "definition": "The energy of the path's end less that of the reactants apart. It's negative where the step releases energy. The product is the minimum in which this path ends, and may not be the lowest.", "eV": {"r²SCAN+rVV10": -2.14, "HSE06-D3(BJ)": -1.8, "rev-vdW-DF2": -2.36, "RPBE": -1.9}, "agreement": "The slab's 3 methods with dispersion agree on the sign, and span 0.56 eV, or 26% of r²SCAN+rVV10's value. RPBE, without dispersion, has the same sign as r²SCAN+rVV10.", "zero_point_term_to_add_eV": {"r²SCAN+rVV10": -0.01}}], "rate_constants": {"about": "log₁₀ of rates in s⁻¹ over one saddle at one site, by harmonic transition-state theory. Each takes its method's energies, and r²SCAN+rVV10's quantum vibrations of the atoms that the zero-point terms cover, with those under 50 cm⁻¹ raised to that. The spread is that of the methods with dispersion. It isn't the whole error, since tunnelling, other paths, anharmonic motion and the other atoms' entropy are left out. None is given where a barrier is too low for the theory, or from a molecule that the method binds by under 3kT. They haven't been checked against measurements, and aren't rates of growth or etching.", "tables": [{"of": "From the gas over the saddle. It's for a free site and an ideal gas at 1 Torr, and holds while adsorbed molecules mostly desorb again. None is given where they would mostly fill the site.", "rates": [{"celsius": 25, "log10_per_second": {"r²SCAN+rVV10": -2.6, "HSE06-D3(BJ)": -10.2, "rev-vdW-DF2": 0.3, "RPBE": -10.6}, "spread_in_decades": 10.5}, {"celsius": 250, "log10_per_second": {"r²SCAN+rVV10": -0.3, "HSE06-D3(BJ)": -4.6, "rev-vdW-DF2": 1.4, "RPBE": -4.9}, "spread_in_decades": 6.0}, {"celsius": 600, "log10_per_second": {"r²SCAN+rVV10": 1.2, "HSE06-D3(BJ)": -1.4, "rev-vdW-DF2": 2.1, "RPBE": -1.6}, "spread_in_decades": 3.5}]}, {"of": "From the path's start over the saddle. The molecule can desorb instead, so this doesn't rank gases by how readily they react.", "rates": [{"celsius": 25, "log10_per_second": {"r²SCAN+rVV10": 2.7, "HSE06-D3(BJ)": -4.4, "rev-vdW-DF2": 5.7, "RPBE": null}, "spread_in_decades": 10.1}, {"celsius": 250, "log10_per_second": {"r²SCAN+rVV10": 6.7, "HSE06-D3(BJ)": 2.7, "rev-vdW-DF2": 8.5, "RPBE": null}, "spread_in_decades": 5.8}, {"celsius": 600, "log10_per_second": {"r²SCAN+rVV10": 9.0, "HSE06-D3(BJ)": 6.6, "rev-vdW-DF2": 10.0, "RPBE": null}, "spread_in_decades": 3.4}]}, {"of": "Backwards from the path's end over the saddle. ", "rates": [{"celsius": 25, "log10_per_second": {"r²SCAN+rVV10": -28.9, "HSE06-D3(BJ)": -30.8, "rev-vdW-DF2": -29.7, "RPBE": -32.8}, "spread_in_decades": 1.9}, {"celsius": 250, "log10_per_second": {"r²SCAN+rVV10": -11.3, "HSE06-D3(BJ)": -12.4, "rev-vdW-DF2": -11.7, "RPBE": -13.5}, "spread_in_decades": 1.1}, {"celsius": 600, "log10_per_second": {"r²SCAN+rVV10": -1.9, "HSE06-D3(BJ)": -2.6, "rev-vdW-DF2": -2.2, "RPBE": -3.2}, "spread_in_decades": 0.7}]}]}, "states": {"about": "All of these are r²SCAN+rVV10's, unless a key names another method. An atom's number is its place in the cell, and a bonded neighbour is any atom within about 1.3 times the sum of the covalent radii, which at a saddle can be a mere contact. Energies count from the surface before the step, with any arriving gas far away. An imaginary wavenumber is from DFT's curvature along a direction that the optimiser's model gave, so its size is roughly a lower limit. Stiff vibrations are the harmonic ones above 1300 cm⁻¹, of the atoms around the reacting bonds alone. A slab's gap and edges are those of the whole thin slab at its k-points, surface states and underside included, so they aren't the material's own. Those points omit Γ, so they can overstate even the slab's gap, and serve only to compare states. Where a molecule has no bound empty level, its LUMO is a state of its box. The dipole is the whole cell's, and is positive where its positive end is on top. Bader's charges are left out where their basins were doubtful, and on a slab with covalent bonds between like atoms, where their signs can mislead. Hirshfeld's are on another scale, and are usually several times smaller. ", "in_order": [{"state": "the surface before the step", "is": "a minimum", "stiff_vibrations_per_cm": [2085, 2155], "bonded_neighbours_Å": {"Si47": "Si55 2.35, Ge38 2.38, Ge50 2.40, Ge39 2.41"}, "hirshfeld_charges_e": {"Si47": 0.0}, "gap_eV": {"r²SCAN+rVV10": 1.68, "HSE06-D3(BJ)": 2.07}, "band_edges_from_the_vacuum_eV": {"r²SCAN+rVV10": {"highest_filled": -5.06, "lowest_empty": -3.38}, "HSE06-D3(BJ)": {"highest_filled": -5.27, "lowest_empty": -3.2}}, "dipole_e_Å": 0.01}, {"state": "the arriving gas", "is": "a molecule of H₂O₂", "lengths_Å": {"O81–O82": 1.45}, "stiff_vibrations_per_cm": [1326, 1430, 3721, 3733], "bonded_neighbours_Å": {"O81": "H83 0.97, O82 1.45", "O82": "H84 0.97, O81 1.45"}, "hirshfeld_charges_e": {"O81": -0.16, "O82": -0.16}, "homo_lumo_gap_eV": {"r²SCAN+rVV10": 5.91, "HSE06-D3(BJ)": 7.35}}, {"state": "the path's start", "is": "a minimum", "energy_eV": -0.31, "lengths_Å": {"O81–O82": 1.45, "Si47–O81": 3.29}, "stiff_vibrations_per_cm": [1354, 1419, 2024, 2101, 3604, 3645], "bonded_neighbours_Å": {"Si47": "Si55 2.35, Ge38 2.39, Ge50 2.40, Ge39 2.41", "O81": "H83 0.97, O82 1.45", "O82": "H84 0.97, O81 1.45"}, "hirshfeld_charges_e": {"Si47": 0.0, "O81": -0.12, "O82": -0.15}, "gap_eV": {"r²SCAN+rVV10": 1.68, "HSE06-D3(BJ)": 2.06}, "dipole_e_Å": -0.06}, {"state": "the saddle", "is": "a saddle", "energy_eV": 0.31, "lengths_Å": {"O81–O82": 1.74, "Si47–O81": 2.02}, "imaginary_wavenumber_per_cm": 385, "stiff_vibrations_per_cm": [2030, 2091, 3669, 3695], "bonded_neighbours_Å": {"Si47": "O81 2.02, Ge50 2.40, Ge39 2.43, Ge38 2.51, Si55 2.41", "O81": "H83 0.97, Si47 2.02", "O82": "H84 0.97"}, "hirshfeld_charges_e": {"Si47": 0.05, "O81": -0.12, "O82": -0.19}, "gap_eV": {"r²SCAN+rVV10": 0.81, "HSE06-D3(BJ)": 0.95}, "dipole_e_Å": 0.01}, {"state": "the path's end", "is": "a minimum", "energy_eV": -2.14, "lengths_Å": {"O81–O82": 2.77, "Si47–O81": 1.64}, "stiff_vibrations_per_cm": [1645, 2060, 2147, 3521, 3833], "bonded_neighbours_Å": {"Si47": "O81 1.64, Si55 2.39, Ge50 2.43, Ge39 2.46", "O81": "Si47 1.64, Ge44 2.04", "O82": "H84 0.96, H83 0.98"}, "hirshfeld_charges_e": {"Si47": 0.14, "O81": -0.32, "O82": -0.32}, "gap_eV": {"r²SCAN+rVV10": 0.4, "HSE06-D3(BJ)": 0.62}, "dipole_e_Å": -0.37, "other_bonds_since_the_reactants": "Ge44–O81 and O82–H83 formed, and Ge38–Si47 and O81–H83 parted"}]}, "structures": {"about": "Positions in Å of the reacting groups and the atoms that hold them, with the vacuum along +z. The minima and saddles are r²SCAN+rVV10's. The slab is periodic in its plane, so two bonded atoms may be printed a cell apart.", "the path's start": "Ge38 11.05 8.33 12.37; Ge39 8.34 11.06 12.66; Ge44 6.83 12.50 13.97; Si47 9.78 9.61 13.93; Ge50 8.80 7.77 15.12; Si55 11.59 10.58 15.06; O81 8.30 11.08 16.48; O82 7.94 10.52 17.77; H83 9.23 11.29 16.63; H84 7.94 9.57 17.56", "the saddle": "Ge38 11.01 8.41 12.46; Ge39 8.34 11.04 12.66; Ge44 6.82 12.49 13.96; Si47 9.70 9.70 14.16; Ge50 8.80 7.71 15.16; Si55 11.75 10.58 15.08; O81 9.11 10.87 15.69; O82 7.71 11.09 16.71; H83 9.72 10.83 16.45; H84 7.48 10.15 16.74", "the path's end": "Ge38 11.18 8.20 12.25; Ge39 8.42 10.98 12.56; Ge44 7.11 12.24 14.36; Si47 9.33 10.09 14.65; Ge50 8.78 7.79 15.21; Si55 11.59 10.64 15.17; O81 8.33 11.07 15.50; O82 7.57 12.00 17.99; H83 7.93 11.56 17.20; H84 7.23 11.29 18.54"}, "notes_on_the_results": {"doubts": ["By the path's end, Ge38–Si47 and O81–H83 parted too. The search didn't ask for that, and the energies include it.", "The single point of the saddle has a force of 0.14 eV/Å, where the run that made its structure had 0.03."]}, "run_times": ["search for the step's paths with the learned potential PET-MAD and D3(BJ), 2 runs (84 atoms): 1,517 to 4,564 s each on 16 vCPUs (AMD EPYC).", "starts for a second search with the learned potential PET-MAD and D3(BJ), 2 runs (84 atoms): 200 to 259 s each on 8 vCPUs (AMD EPYC).", "searches for saddles and their ends with a learned potential, and not DFT, 2 runs (84 atoms): 148 to 356 s each on one shared H100.", "search for the lowest product with the learned potential PET-MAD and D3(BJ) (84 atoms): 329 s on 16 vCPUs (AMD EPYC).", "r²SCAN+rVV10 relaxation in VASP, with the learned potential PET-MAD choosing the steps, 8 runs (80 to 84 atoms): 263 to 844 s each on 32 vCPUs (AMD EPYC, Intel Xeon).", "r²SCAN+rVV10 single point in VASP, after a rough start in RPBE, 14 runs (80 to 84 atoms): 223 to 1,867 s each on 32 vCPUs (AMD EPYC, Intel Xeon).", "r²SCAN+rVV10 relaxation of a molecule in VASP, with the learned potential PET-MAD choosing the steps (4 atoms): 272 s on 8 vCPUs (AMD EPYC).", "r²SCAN+rVV10 single point of a molecule in VASP, after a rough start in RPBE (4 atoms): 99 s on 8 vCPUs (AMD EPYC).", "rev-vdW-DF2 single point of a molecule in VASP, after a rough start in RPBE (4 atoms): 37 s on 8 vCPUs (AMD EPYC).", "RPBE single point of a molecule in VASP, after a rough start in RPBE (4 atoms): 22 s on 8 vCPUs (AMD EPYC).", "HSE06-D3(BJ) single point of a molecule in VASP, after a rough start in RPBE (4 atoms): 30 s on 8 vCPUs (AMD EPYC).", "rev-vdW-DF2 single point in VASP, after a rough start in RPBE, 5 runs (80 to 84 atoms): 189 to 1,687 s each on 16 vCPUs (AMD EPYC, Intel Xeon).", "RPBE single point in VASP, after a rough start in RPBE, 5 runs (80 to 84 atoms): 174 to 1,260 s each on 16 vCPUs (AMD EPYC).", "HSE06-D3(BJ) single point in VASP, after a rough start in RPBE, 5 runs (80 to 84 atoms): 630 to 11,960 s each on 32 vCPUs (AMD EPYC, Intel Xeon).", "r²SCAN+rVV10 force constants by finite differences in VASP, 6 runs (80 to 84 atoms): 2,251 to 8,499 s each on 32 vCPUs (AMD EPYC, Intel Xeon).", "r²SCAN+rVV10 force constants by finite differences in VASP (4 atoms): 442 s on 8 vCPUs (AMD EPYC).", "r²SCAN+rVV10 search for saddles and their ends in VASP, with the learned potential PET-MAD choosing the steps, 2 runs (84 atoms): 7,554 to 21,960 s each on 32 vCPUs (AMD EPYC).", "search for open lines to the bond with the learned potential PET-MAD and D3(BJ) (84 atoms): 658 s on 16 vCPUs (AMD EPYC).", "search for an intact product with the learned potential PET-MAD and D3(BJ) (84 atoms): 422 s on 16 vCPUs (AMD EPYC)."]}